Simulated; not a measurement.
{"what": "Modifying a surface, as before an etch: OH replaced by Br, on hydroxylated monoclinic HfO₂(001), with 7.6 bridging OH per nm²", "coverage": "1 exchange in the cell, which is 0.9 per nm², or 1/4 for each (1×1) cell of the unreconstructed face", "series": "The coverage changes, through 1, 2, 4, 6 and 8 in the cell.", "method": "Plane-wave PAW DFT in our DFT code, with a smooth cutoff centred on 570 eV, a Γ-centred 2×2 mesh, a dipole correction, and Gaussian smearing of 0.02 eV, extrapolated to zero. Slabs and gases were relaxed in r²SCAN+rVV10. RPBE, rev-vdW-DF2 and HSE06 are single points on the r²SCAN+rVV10 structures and lattice, and of those only rev-vdW-DF2 has dispersion. The cell keeps the untreated lattice, so a modified layer can be strained. Energies have no zero-point, thermal or spin–orbit terms, and none is a barrier. Each slab's energy had a search for lower electronic states, spin-polarised ones included (a lighter one in HSE06). Each gas is the lowest of a few shapes, in each functional's own lowest spin, which needn't be the measured ground state.", "starting_surface": "Hf₃₂H₁₆O₇₂, over 105.5 Å². The slab was cut from the bulk crystal, with 4 trilayers, of which the lowest is held. Water was split on it, at places that were sought with the learned potential PET-MAD and ranked in r²SCAN+rVV10. Its back has the same ending, which is held too.", "search": "Basin hopping with short anneals, on the learned potentials PET-MAD-XS and PET-MAD-S (1.6), which have no spin, tried 5,080 structures, with the added atoms on the surface, in its bonds and beneath it. The lowest structures on like materials and with other added elements were also tried here, first on a learned potential. The surface's own atoms could move, but none was added or lost beyond the exchange, which fixes only the net composition. A structure didn't count if a molecule had come off (but for a hydride that hydrogen bonds hold), if two like added atoms had bonded, if one lay among the held atoms, or if it stood over 6 Å above the starting top. DFT calculated 16 of them and relaxed 15, with PET-MAD-S choosing the optimiser's steps. The lowest in this cell needn't be the real surface's form, nor one that it can reach.", "known_errors": "This surface's values haven't been checked against measurements. On elemental metals, r²SCAN+rVV10 overbound 14 measured adatoms by a mean 12% of their bonds (0.41 eV), and RPBE erred by 5%. Against nine measured enthalpies of reactions among main-group gases, the bare electronic energies were off by a mean 2% (0.16 eV) in r²SCAN+rVV10, 8% in RPBE, 5% in rev-vdW-DF2 and 2% in HSE06. Against four of tungsten's fluorides, which also lack spin–orbit coupling, r²SCAN+rVV10 overbound by a mean 7% (0.9 eV). Removal energies haven't been checked against measurements, and aren't etch rates. They can jump by several eV between coverages, with how well the hole heals. Of about 1,600 whose remaining atoms another calculation also reached, a fifth were over 10% lower with the rest in its lowest known form. RPBE's removal energies can be far below the others'. In one test each on Si, TiN and HfO₂, relaxing the slabs in RPBE at its own volume raised them by 1, 5 and 19% (up to 0.65 eV), which closed under a fifth of that difference. A second search, twice as hard and from another seed, ended over 0.05 eV a cell above or below the first in 3 of 78 plain overlayers, and in 33 of 76 rebuilt layers. Those 33 differed by a median 3% of the mean reaction energy (0.04 eV), and four by over 10%. On the same structures and one k-point, VASP differed from our DFT code by a mean 0.7% in both 173 reaction energies (0.01 eV) and 100 removal energies (0.03 eV).", "lowest_structure_in_r²SCAN+rVV10": "The added atoms lie on the surface, and break none of its back bonds.", "reaction_energies_eV (negative is downhill)": [{"reaction": "OH(surface) + HBr(g) → Br(surface) + H₂O(g)", "mean_from_the_starting_surface": {"r²SCAN+rVV10": -0.01, "RPBE": -0.23, "rev-vdW-DF2": -0.06, "HSE06": -0.07}, "methods_on_its_sign": "too near zero to tell"}, {"reaction": "OH(surface) + 1/2 Br₂(g) → Br(surface) + 1/2 O₂(g) + 1/2 H₂(g)", "mean_from_the_starting_surface": {"r²SCAN+rVV10": 1.95, "RPBE": 1.65, "rev-vdW-DF2": 1.93, "HSE06": 2.01}, "methods_on_its_sign": "they agree"}], "the_modified_layer": {"about": "All in r²SCAN+rVV10, as means over each group. For the surface's own atoms, two numbers are the values before and after the modification. Bonds are judged by distance. A back bond joins two of the starting surface's atoms, other than H and terminal groups, and counts as broken once it's 25% longer or another atom has gone into it. ICOHP (more negative for a stronger covalent bond, and not a bond energy) and the bond order ICOBI come from our DFT code's own, still provisional projection, and compare only between bonds of the same elements. Bader's charges are left out where their basins are in doubt. Löwdin's depend on the projection, and show only trends.", "added_atoms": [{"atoms": "1 Br, bonded to 1 Hf", "height_over_those_Å": 2.41, "Bader_charge_e": -0.71, "Löwdin_charge_e": -0.47, "Br–Hf": {"length_Å": 2.804, "ICOHP_eV": -2.8, "ICOBI": 0.48}}], "lowest_and_highest_added_atom_over_the_starting_top_Å": [0.82, 0.82], "mean_distance_to_the_nearest_like_added_atom_Å": {"Br": 10.18}, "the_surface's_atoms": [{"atoms": "1 Hf, bonded to 1 Br of the added atoms", "rise_Å": 0.09, "Bader_charge_e": [2.69, 2.72], "change_of_Löwdin_charge_e": -0.01, "back_bonds_an_atom": {"before": 6.0, "kept": 6.0}, "kept_back_bonds": {"to": "O", "length_Å": [2.093, 2.126], "ICOHP_eV": [-5.05, -4.59], "ICOBI": [0.62, 0.546]}}], "broken_back_bonds_in_the_cell": 0}, "levels_eV": {"about": "The edges are the highest filled and lowest empty levels on the mesh, from the vacuum over the top face. The whole slab's are often states of its untreated back, so the upper half's take only levels with a third or more of their weight above about the starting slab's middle, and can jump by 1 eV or more as a level crosses that share. They are a thin slab's, which may be surface states, and aren't the bulk's ionisation energy or electron affinity.", "edges": {"r²SCAN+rVV10": {"before": {"whole_slab": [-7.09, -2.26], "upper_half": [-7.09, -2.26]}, "after": {"whole_slab": [-6.99, -2.5], "upper_half": [-6.99, -2.5]}}, "HSE06": {"before": {"whole_slab": [-7.82, -1.85], "upper_half": [-7.85, -1.85]}, "after": {"whole_slab": [-7.52, -2.08], "upper_half": [-7.52, -2.08]}}}, "rise_of_the_vacuum_level_over_the_held_atoms'_potential": {"r²SCAN+rVV10": 0.25, "RPBE": 0.26, "rev-vdW-DF2": 0.23, "HSE06": 0.24}}, "other_structures": {"others_that_r²SCAN+rVV10_relaxed_to_within_0.01_to_0.2_eV_a_cell": 7, "some_with_other_sites_or_bonds (which needn't be the next lowest)": [{"r²SCAN+rVV10_energy_above_this_one_eV_a_cell": 0.14, "added_atoms": "1 Br bonded to 2 Hf. Broken bonds of the surface's own: 0."}, {"r²SCAN+rVV10_energy_above_this_one_eV_a_cell": 0.41, "added_atoms": "1 Br bonded to 1 Hf. Broken bonds of the surface's own: 1."}]}, "structure": {"about": "Relaxed in r²SCAN+rVV10, in Cartesian Å, and without its 76 deepest atoms.", "cell": [[10.179, 0.0, 0.0], [0.0, 10.368, 0.0], [0.0, 0.0, 31.0]], "added": ["Br 4.83 1.22 14.30"], "others": ["H 2.80 8.98 13.92", "H 7.26 1.43 13.62", "H 8.40 8.55 13.61", "H 3.44 3.18 13.57", "H 1.75 5.73 13.11", "O 7.90 9.17 13.08", "H 5.94 9.79 12.99", "O 2.96 3.78 12.99", "O 2.95 8.99 12.97", "O 7.74 1.64 12.80", "O 2.38 6.39 12.78", "O 2.10 1.25 12.74", "O 7.76 6.51 12.74", "H 1.42 0.52 12.73", "O 0.29 4.28 12.44", "O 5.62 4.28 12.24", "O 0.42 9.50 12.22", "O 5.59 9.49 12.14", "Hf 3.77 0.26 11.89", "Hf 3.92 5.26 11.80", "Hf 8.94 0.13 11.79", "Hf 9.01 5.43 11.73", "Hf 1.50 2.95 11.60", "Hf 6.84 7.87 11.54", "Hf 1.67 8.05 11.53", "Hf 6.58 2.81 11.43", "O 5.09 6.86 11.26", "O 10.10 1.69 11.19", "O 0.04 6.86 11.12", "O 5.00 1.65 11.10", "O 8.20 3.90 10.58", "O 3.22 9.14 10.51", "O 8.32 9.07 10.47", "O 3.16 3.93 10.44", "O 2.78 6.45 10.21", "O 2.70 1.26 10.21", "O 7.80 1.21 10.20", "O 7.86 6.45 10.14", "O 0.79 3.62 9.70", "O 0.91 8.70 9.61", "O 6.01 8.63 9.61", "O 5.93 3.47 9.54"]}, "second_search": {"method": "A random sample of series was searched again, twice as hard and from another seed, with the same DFT. The rest of this record is the first search's.", "lowest_structure_in_r²SCAN+rVV10": "The added atoms lie on the surface, and break none of its back bonds.", "mean_energy_of OH(surface) + HBr(g) → Br(surface) + H₂O(g), eV": {"r²SCAN+rVV10": -0.01, "RPBE": -0.23, "rev-vdW-DF2": -0.06}, "rise_of_the_vacuum_level_eV": {"r²SCAN+rVV10": 0.25, "RPBE": 0.26, "rev-vdW-DF2": 0.23}}, "run_times": ["r²SCAN+rVV10 relaxation of the starting surface in our DFT code, with other functionals' single points (120 atoms): 681 s on 16 vCPUs (AMD EPYC).", "r²SCAN+rVV10 relaxations of a gas in our DFT code, with other functionals' single points, 5 runs (2 to 3 atoms): 29 to 800 s each on 8 vCPUs (AMD EPYC).", "relaxations with the treatment undone, on the learned potential PET-MAD-S (1.6): 178 s on 16 vCPUs (AMD EPYC).", "HSE06 single points in our DFT code, from r²SCAN+rVV10's states (120 atoms): 62 s on one H200.", "basin hopping on the learned potentials PET-MAD-XS and PET-MAD-S (1.6), 4 runs (119 atoms): 933 to 3,227 s each on 16 vCPUs (AMD EPYC).", "r²SCAN+rVV10 relaxations of a coverage's candidates in our DFT code, with other functionals' single points, 2 runs (119 atoms): 3,548 to 11,091 s each on 16 vCPUs (AMD EPYC, Intel Xeon).", "relaxations with a learned potential, and not DFT, 2 runs (119 atoms): 1 to 2 s each on one shared H100.", "a look for atoms to remove, on the learned potential PET-MAD-S (1.6): 6 s on 16 vCPUs (Intel Xeon).", "HSE06 single points in our DFT code, from r²SCAN+rVV10's states (119 atoms): 2,619 s on 32 vCPUs (AMD EPYC 9755)."]}